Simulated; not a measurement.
{"formula": "Ba6Sc2W3O18", "space_group": "R-3m", "property": "spin–orbit splittings at the band edges", "method": {"name": "r²SCAN with spin–orbit coupling", "program": "dft", "known_error": "In our tests on 11 semiconductors with no atom heavier than tellurium, r²SCAN's split-off energies were typically 5% under the measured ones (in Carrier and Wei, arXiv:cond-mat/0403409), while its gaps are usually too narrow, and its spin splittings have had only one test against measurement (Sakano et al., arXiv:1205.3005)."}, "notes": ["The bands, and so the gap, were made self-consistent with spin–orbit coupling, with no atom moved.", "The crystal has an inversion, which with time reversal keeps every level twofold, so no band's spins are split.", "The remaining notes are on the crystal's structure and ground state.", "In a wide-gap oxide of Ti, V, Nb, Ta, Mo or W, the gap in r²SCAN is typically 0 to 15% below the measured edge of absorption, by our tests."], "values": {"r²SCAN_gap_without_the_coupling_eV": 3.14, "r²SCAN_gap_with_the_coupling_eV": 3.06, "valence_top_at": "Γ", "conduction_bottom_at": "Γ", "valence_spin_splitting_meV": 0, "valence_spin_splitting_coefficient_α_eV_Å": 0, "conduction_spin_splitting_meV": 0, "conduction_spin_splitting_coefficient_α_eV_Å": 0}, "structure": {"cell": {"a": 5.783, "c": 42.247}, "sites": [["Ba", "6c", 0, 0, 0.0858], ["Ba", "6c", 0, 0, 0.1883], ["Ba", "6c", 0, 0, 0.3627], ["Sc", "6c", 0, 0, 0.2752], ["W", "3a", 0, 0, 0], ["W", "6c", 0, 0, 0.4477], ["O", "18h", 0.1581, 0.8419, 0.9738], ["O", "18h", 0.1593, 0.8407, 0.4169], ["O", "18h", 0.1588, 0.8412, 0.5309]], "relaxed_in": "r²SCAN", "starting_structure": "a guess, made by putting other elements into another crystal's structure, and relaxing or resizing it with learned potentials"}, "ground_state": {"method": "r²SCAN", "program": "dft", "energy_above_hull_meV_per_atom": 0, "magnetic_order": "none"}, "notes_on_the_results": {"notes": ["Without the coupling, neither edge is a threefold level that lies clear of the other bands, so no split-off energy is given."]}, "run_times": {"this_property": ["r²SCAN+SOC single point with band energies (29 atoms, 32 k-points, with a search for the band edges over many further k-points): 23 s on 16 vCPUs (AMD EPYC)."]}}